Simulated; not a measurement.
{"formula": "TiNi", "space_group": "P31m", "property": "Bader charges", "method": {"name": "r²SCAN, with Bader's analysis of the density", "program": "our DFT code", "known_error": "In our tests on over 100 crystals, our DFT code's and VASP's mean charges of an element differed by 0.01 e in the median, and by about 0.3 e at most, in perchlorates, where our DFT code's match a calculation with all the electrons."}, "notes": ["Sites are numbered by element in the order of the structure's list, and are given only where an element's atoms differ by 0.05 e or more.", "A Bader charge is not an oxidation state: in a salt it's usually smaller, and in an alloy it also counts how the atoms share the space.", "Our own script averages the atoms' charges, and gives any maximum of the density on a bond between two like atoms of a non-metal or metalloid to those atoms.", "Electrons between the atoms, as in an electride, count as an atom's unless the density has a maximum there.", "The remaining notes are on the crystal's structure and ground state.", "r²SCAN can give a metal moments that are too large, or that the real one lacks, and can choose the wrong order."], "caution": "The crystal's structure or ground state is in some doubt; see the notes after the results.", "structure": {"cell": {"a": 7.216, "c": 5.318}, "sites": [["Ti", "1a", 0, 0, 0], ["Ti", "2b", "1/3", "2/3", 0.1133], ["Ti", "3c", 0.3226, 0, 0.7122], ["Ti", "3c", 0.6611, 0, 0.4187], ["Ni", "1a", 0, 0, 0.4565], ["Ni", "2b", "1/3", "2/3", 0.6556], ["Ni", "3c", 0.3094, 0, 0.1899], ["Ni", "3c", 0.64, 0, 0.9282]], "relaxed_in": "r²SCAN", "starting_structure": "a calculated one from the Materials Project"}, "values": {"mean_charges_e": {"Ti": 1.28, "Ni": -1.28}, "charges_of_unlike_sites_e": {"Ti1": 1.28, "Ti2": 1.33, "Ti3": 1.27, "Ti4": 1.27, "Ni1": -1.44, "Ni2": -1.41, "Ni3": -1.26, "Ni4": -1.17}, "mean_basin_volumes_Å3": {"Ti": 10.3, "Ni": 16.4}}, "ground_state": {"method": "r²SCAN", "program": "our DFT code", "energy_above_hull_meV_per_atom": 28, "magnetic_order": "ferromagnetic"}, "notes_on_the_results": {"notes": ["The remaining notes are on the crystal's structure and ground state.", "The crystal lies 28 meV per atom above another structure of this formula, one from the Materials Project in space group P2_1/m."]}, "run_times": {"this_property": ["Our DFT code, r²SCAN single point with Bader charges (18 atoms, 490 k-points, spin-polarised): 2.5 min on 16 vCPUs (AMD EPYC)."]}}